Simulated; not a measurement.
{"formula": "Zn2NCl", "space_group": "Pna2_1", "property": "infrared spectrum", "method": {"name": "r²SCAN, from the harmonic vibrations at Γ and the Born charges", "program": "dft", "known_error": "In our tests of r²SCAN on 200 measured infrared and Raman lines of 41 crystals, half of the frequencies were within 1.6% and nine in ten within 7%, soft ones worst, but no intensity was compared with a measurement."}, "notes": ["By symmetry, the optical modes are 12A2, seen in Raman spectra alone; and 11A1 + 11B1 + 11B2, seen in both Raman and infrared spectra.", "Only a few kinds of bond are examined in naming a mode's motion, so it may also stretch others.", "The lines are at their harmonic, transverse frequencies, and a negative one is imaginary. Stability away from Γ wasn't calculated. Intensities are areas, averaged over directions and for a mole of the formula as it's written. A relative one has the largest as 100, and is null where symmetry forbids the line. Brackets give the direction of the field that is absorbed. Only the main shares of the kinetic energy are given.", "The remaining notes are on the crystal's structure and ground state.", "The gap in r²SCAN is typically 20 to 30% too narrow, by our tests."], "caution": "Some of these results are doubtful; see the notes after them.", "structure": {"cell": {"a": 6.117, "b": 7.412, "c": 5.95}, "sites": [["Zn", "4a", 0.0169, 0.0263, 0], ["Zn", "4a", 0.1096, 0.6671, 0.1895], ["N", "4a", 0.082, 0.1288, 0.7237], ["Cl", "4a", 0.0856, 0.615, 0.733]], "relaxed_in": "r²SCAN", "starting_structure": "a calculated one from the Materials Project"}, "values": {"infrared_active_lines": 33, "strongest_line_cm-1": 726, "its_intensity_km_per_mol": 324, "total_intensity_km_per_mol": 1382, "highest_polar_longitudinal_frequency_cm-1": 765, "lines": [{"frequency_cm-1": -8, "symmetry": "A2", "relative_intensity": null, "raman_active": true, "kinetic_energy": "Zn 96%"}, {"frequency_cm-1": 28, "symmetry": "A1 (∥ c)", "relative_intensity": 0, "raman_active": true, "kinetic_energy": "Zn 98%"}, {"frequency_cm-1": 49, "symmetry": "A2", "relative_intensity": null, "raman_active": true, "kinetic_energy": "Zn 94%"}, {"frequency_cm-1": 60, "symmetry": "B1 (∥ a)", "relative_intensity": 0, "raman_active": true, "kinetic_energy": "Zn 89%"}, {"frequency_cm-1": 61, "symmetry": "A1 (∥ c)", "relative_intensity": 39, "raman_active": true, "kinetic_energy": "Cl 67%, Zn 32%"}, {"frequency_cm-1": 72, "symmetry": "A2", "relative_intensity": null, "raman_active": true, "kinetic_energy": "Cl 79%, Zn 21%"}, {"frequency_cm-1": 74, "symmetry": "B2 (∥ b)", "relative_intensity": 1, "raman_active": true, "kinetic_energy": "Zn 93%"}, {"frequency_cm-1": 79, "symmetry": "B1 (∥ a)", "relative_intensity": 1, "raman_active": true, "kinetic_energy": "Zn 93%"}, {"frequency_cm-1": 92, "symmetry": "B2 (∥ b)", "relative_intensity": 0, "raman_active": true, "kinetic_energy": "Zn 96%"}, {"frequency_cm-1": 97, "symmetry": "A1 (∥ c)", "relative_intensity": 2, "raman_active": true, "kinetic_energy": "Cl 66%, Zn 29%"}, {"frequency_cm-1": 109, "symmetry": "B1 (∥ a)", "relative_intensity": 22, "raman_active": true, "kinetic_energy": "Cl 70%, Zn 30%"}, {"frequency_cm-1": 111, "symmetry": "A1 (∥ c)", "relative_intensity": 0, "raman_active": true, "kinetic_energy": "Zn 91%"}, {"frequency_cm-1": 113, "symmetry": "A2", "relative_intensity": null, "raman_active": true, "kinetic_energy": "Zn 54%, Cl 43%"}, {"frequency_cm-1": 117, "symmetry": "B2 (∥ b)", "relative_intensity": 20, "raman_active": true, "kinetic_energy": "Cl 63%, Zn 36%"}, {"frequency_cm-1": 118, "symmetry": "A1 (∥ c)", "relative_intensity": 0, "raman_active": true, "kinetic_energy": "Zn 69%, Cl 30%"}, {"frequency_cm-1": 129, "symmetry": "B1 (∥ a)", "relative_intensity": 0, "raman_active": true, "kinetic_energy": "Zn 59%, Cl 40%"}, {"frequency_cm-1": 132, "symmetry": "A2", "relative_intensity": null, "raman_active": true, "kinetic_energy": "Cl 68%, Zn 30%"}, {"frequency_cm-1": 137, "symmetry": "B2 (∥ b)", "relative_intensity": 0, "raman_active": true, "kinetic_energy": "Zn 59%, Cl 40%"}, {"frequency_cm-1": 141, "symmetry": "A2", "relative_intensity": null, "raman_active": true, "kinetic_energy": "Zn 84%, Cl 16%"}, {"frequency_cm-1": 149, "symmetry": "A1 (∥ c)", "relative_intensity": 0, "raman_active": true, "kinetic_energy": "Zn 72%, Cl 20%"}, {"frequency_cm-1": 151, "symmetry": "A2", "relative_intensity": null, "raman_active": true, "kinetic_energy": "Zn 82%, N 17%"}, {"frequency_cm-1": 156, "symmetry": "B1 (∥ a)", "relative_intensity": 0, "raman_active": true, "kinetic_energy": "Cl 80%, Zn 19%"}, {"frequency_cm-1": 162, "symmetry": "B2 (∥ b)", "relative_intensity": 0, "raman_active": true, "kinetic_energy": "Cl 80%, Zn 20%"}, {"frequency_cm-1": 180, "symmetry": "B1 (∥ a)", "relative_intensity": 2, "raman_active": true, "kinetic_energy": "Zn 73%, Cl 21%"}, {"frequency_cm-1": 181, "symmetry": "B2 (∥ b)", "relative_intensity": 18, "raman_active": true, "kinetic_energy": "Zn 51%, Cl 46%"}, {"frequency_cm-1": 183, "symmetry": "A1 (∥ c)", "relative_intensity": 0, "raman_active": true, "kinetic_energy": "Zn 79%"}, {"frequency_cm-1": 188, "symmetry": "A2", "relative_intensity": null, "raman_active": true, "kinetic_energy": "Cl 82%, Zn 17%"}, {"frequency_cm-1": 189, "symmetry": "B2 (∥ b)", "relative_intensity": 8, "raman_active": true, "kinetic_energy": "Zn 53%, Cl 41%"}, {"frequency_cm-1": 196, "symmetry": "A1 (∥ c)", "relative_intensity": 0, "raman_active": true, "kinetic_energy": "Cl 79%, Zn 21%"}, {"frequency_cm-1": 204, "symmetry": "B1 (∥ a)", "relative_intensity": 5, "raman_active": true, "kinetic_energy": "Cl 52%, Zn 47%"}, {"frequency_cm-1": 258, "symmetry": "A2", "relative_intensity": null, "raman_active": true, "kinetic_energy": "Zn 89%"}, {"frequency_cm-1": 276, "symmetry": "B1 (∥ a)", "relative_intensity": 3, "raman_active": true, "kinetic_energy": "Zn 83%, N 16%"}, {"frequency_cm-1": 349, "symmetry": "B2 (∥ b)", "relative_intensity": 2, "raman_active": true, "kinetic_energy": "Zn 97%"}, {"frequency_cm-1": 582, "symmetry": "A2", "relative_intensity": null, "raman_active": true, "kinetic_energy": "N 92%", "motion": "stretches Zn–N"}, {"frequency_cm-1": 587, "symmetry": "A1 (∥ c)", "relative_intensity": 2, "raman_active": true, "kinetic_energy": "N 98%", "motion": "stretches Zn–N"}, {"frequency_cm-1": 601, "symmetry": "B2 (∥ b)", "relative_intensity": 69, "raman_active": true, "kinetic_energy": "N 91%", "motion": "stretches Zn–N"}, {"frequency_cm-1": 629, "symmetry": "A1 (∥ c)", "relative_intensity": 0, "raman_active": true, "kinetic_energy": "N 85%, Zn 15%", "motion": "stretches Zn–N"}, {"frequency_cm-1": 640, "symmetry": "B1 (∥ a)", "relative_intensity": 7, "raman_active": true, "kinetic_energy": "N 89%", "motion": "stretches Zn–N"}, {"frequency_cm-1": 645, "symmetry": "B2 (∥ b)", "relative_intensity": 0, "raman_active": true, "kinetic_energy": "N 100%", "motion": "stretches Zn–N"}, {"frequency_cm-1": 654, "symmetry": "A2", "relative_intensity": null, "raman_active": true, "kinetic_energy": "N 96%", "motion": "stretches Zn–N"}, {"frequency_cm-1": 654, "symmetry": "B1 (∥ a)", "relative_intensity": 66, "raman_active": true, "kinetic_energy": "N 91%", "motion": "stretches Zn–N"}, {"frequency_cm-1": 682, "symmetry": "B1 (∥ a)", "relative_intensity": 31, "raman_active": true, "kinetic_energy": "N 85%", "motion": "stretches Zn–N"}, {"frequency_cm-1": 699, "symmetry": "B2 (∥ b)", "relative_intensity": 24, "raman_active": true, "kinetic_energy": "N 87%", "motion": "stretches Zn–N"}, {"frequency_cm-1": 716, "symmetry": "A2", "relative_intensity": null, "raman_active": true, "kinetic_energy": "N 79%, Zn 21%", "motion": "stretches Zn–N"}, {"frequency_cm-1": 726, "symmetry": "A1 (∥ c)", "relative_intensity": 100, "raman_active": true, "kinetic_energy": "N 80%, Zn 20%", "motion": "stretches Zn–N"}]}, "ground_state": {"method": "r²SCAN", "program": "dft", "energy_above_hull_meV_per_atom": 0, "magnetic_order": "none"}, "notes_on_the_results": {"notes": ["The Born charges, as means over directions and each element's atoms, are 1.81 for Zn, −2.02 for N and −1.60 for Cl. A line's dipole needn't follow from the mean Born charges, since their principal values run from 1.10 to 2.26 for Zn.", "The lowest vibration at Γ, at 8i cm⁻¹, is too near zero to tell whether the crystal would distort."]}, "run_times": {"this_property": ["r²SCAN DFPT Γ-point phonons, permittivity and Born charges with their ground state (16 atoms, 72 k-points, further k-points of its own for the field's response): 3.7 min on 16 vCPUs (AMD EPYC)."]}}